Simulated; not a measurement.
{"formula": "Na3NiO3", "space_group": "P-1", "property": "Bader charges", "method": {"name": "r²SCAN+U (U = 2.4 eV on Ni), with Bader's analysis of the density", "program": "our DFT code", "known_error": "In our tests on over 100 crystals, our DFT code's and VASP's mean charges of an element differed by 0.01 e in the median, and by about 0.3 e at most, in perchlorates, where our DFT code's match a calculation with all the electrons."}, "notes": ["Sites are numbered by element in the order of the structure's list, and are given only where an element's atoms differ by 0.05 e or more.", "A Bader charge is not an oxidation state: in a salt it's usually smaller, and in an alloy it also counts how the atoms share the space.", "Our own script averages the atoms' charges, and gives any maximum of the density on a bond between two like atoms of a non-metal or metalloid to those atoms.", "The remaining notes are on the crystal's structure and ground state.", "In our tests on oxides, the gap in r²SCAN with a U missed measured ones by 0.5 eV on average, and was about as often too wide as too narrow.", "r²SCAN+U can choose the wrong magnetic order, or give one to a crystal that really has none."], "structure": {"cell": {"a": 5.712, "b": 5.816, "c": 6.288, "alpha": 64.71, "beta": 89.17, "gamma": 85.99}, "sites": [["Na", "2i", 0.0587, 0.2697, 0.4429], ["Na", "2i", 0.1397, 0.2638, 0.9836], ["Na", "2i", 0.4364, 0.7599, 0.7448], ["Ni", "2i", 0.3719, 0.6858, 0.3131], ["O", "2i", 0.2423, 0.5948, 0.102], ["O", "2i", 0.2556, 0.9668, 0.3465], ["O", "2i", 0.3067, 0.4189, 0.629]], "relaxed_in": "r²SCAN+U (U = 2.4 eV on Ni)", "starting_structure": "a calculated one from the Materials Project"}, "values": {"mean_charges_e": {"Na": 0.86, "Ni": 1.35, "O": -1.31}, "charges_of_unlike_sites_e": {"O1": -1.32, "O2": -1.34, "O3": -1.27}, "mean_basin_volumes_Å3": {"Na": 8.9, "Ni": 11.1, "O": 18.8}}, "ground_state": {"method": "r²SCAN+U", "program": "our DFT code", "energy_above_hull_meV_per_atom": 19, "magnetic_order": "antiferromagnetic"}, "run_times": {"this_property": ["Our DFT code, r²SCAN+U single point with Bader charges (28 atoms, 120 k-points, spin-polarised): 93 s on 16 vCPUs (AMD EPYC)."]}}